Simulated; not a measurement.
{"formula": "Ti2PdZn8", "space_group": "C2/m", "property": "orbital make-up of the electronic states", "method": {"name": "r²SCAN, with Löwdin's projections of the states", "program": "our DFT code", "known_error": "In our tests on 61 crystals, our DFT code and VASP agreed within 0.05 eV on a centre and 1 point on a share nine times in ten, but another choice of orbitals often changes a share by 10 to 60% of itself, and typically moves a centre by 0.1 eV, or by 0.3 for an early metal's d and 0.7 for a metal's p."}, "notes": ["Our DFT code projects the states on free atoms' orbitals, made orthogonal by Löwdin's method, and our own script averages over energy, so counts and shares are approximate.", "A shell's centre is the mean energy of the middle 80% of its filled states, over all its element's atoms, and its marks are the means around their 10% and 90% points. Its count includes its share of the bonds, so a formally empty shell has one too.", "In our tests against measurement (in arXiv:1505.05245 and arXiv:2007.11150), r²SCAN put the d states of Zn and Cd 1.6 to 3.2 eV too high.", "Energies are from the Fermi level, and states are counted down to −12 eV, or −17 for Ti 3d and Zn 3d. A shell may have gaps between its marks, so its centre is a mean and needn't be a level. Weight in a distant band can pull a mark far out, and the centre too.", "Densities of states are of both spins, and are converged to about 5%, except beside narrow peaks and in dips. Those at the Fermi level are averaged over about 0.1 eV, so beside a steep edge they take in its tail.", "The remaining notes are on the crystal's structure and ground state.", "r²SCAN can give a metal moments that are too large, or that the real one lacks, and can choose the wrong order."], "caution": "Some of these results are doubtful; see the notes after them.", "structure": {"cell": {"a": 13.805, "b": 4.011, "c": 5.951, "beta": 104.8}, "sites": [["Ti", "4i", 0.2734, 0, 0.3642], ["Pd", "2a", 0, 0, 0], ["Zn", "4i", 0.09, 0, 0.4508], ["Zn", "4i", 0.1747, 0, 0.8932], ["Zn", "4i", 0.3628, 0, 0.8431], ["Zn", "4i", 0.4642, 0, 0.2797]], "relaxed_in": "r²SCAN", "starting_structure": "a calculated one from the Alexandria database"}, "values": {"filled_shells": {"Ti 3d": {"electrons_per_atom": 3.3, "centre_eV": -1.61, "lower_mark_eV": -4.8, "upper_mark_eV": -0.3}, "Pd 4d": {"electrons_per_atom": 9.6, "centre_eV": -3.46, "lower_mark_eV": -5.5, "upper_mark_eV": -2.1}, "Zn 3d": {"electrons_per_atom": 10.0, "centre_eV": -7.71, "lower_mark_eV": -8.3, "upper_mark_eV": -7.2}}, "states_at_the_fermi_level_per_eV_per_atom": 0.38, "mean_states_per_eV_per_atom_in_ranges_from_the_fermi_level": {"−1.5 to 0 eV": 0.46, "−0.3 to 0 eV": 0.37, "0 to 0.3 eV": 0.45, "0 to 1.5 eV": 0.5}, "shares_at_the_fermi_level_percent": {"Ti 3d": 52, "Pd 4d": 4, "Zn 3d": 2, "the rest": 42}, "states_at_the_fermi_level_per_eV_per_atom_of_its_element": {"Ti 3d": 1.08, "Pd 4d": 0.16, "Zn 3d": 0.009}}, "ground_state": {"method": "r²SCAN", "program": "our DFT code", "energy_above_hull_meV_per_atom": 95, "magnetic_order": "antiferromagnetic"}, "notes_on_the_results": {"notes": ["Within 1.5 eV of the Fermi level the density of states, per eV and atom and averaged over about 0.1 eV, is highest (0.71) at the upper end of that range. Within 1.5 eV of the Fermi level it is lowest (0.35) at −0.10 eV.", "The rest of the states lies in shells that aren't named, such as most elements' outer s, or in no orbital, as between the atoms. At the Fermi level it is so large that the named shells are a poor description. Most metals' empty p shells aren't projected on, so their neighbours' counts and shares take in part of that weight."]}, "run_times": {"this_property": ["Our DFT code, r²SCAN single point with density of states, 2 runs (22 atoms, 243 k-points, 1,734-point k-mesh for the density of states, spin-polarised): 4.3 to 4.8 min each on 16 vCPUs (Intel Xeon)."]}}